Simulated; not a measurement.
{"formula": "SiP2", "space_group": "Pa-3", "property": "dilute substitutional solute", "of": {"solute": "Sr"}, "method": {"name": "r²SCAN supercell, relaxed in a fixed cell and corrected for its strain", "program": "dft", "known_error": "In pure non-magnetic metals, plain r²SCAN missed 22 measured heats of solution by 0.13 eV on average and up to 0.5, 32 changes of volume by 0.6 Å³ and up to 3.8, with transition metals' the worst, and 18 bindings with a vacancy by 0.07 eV and up to 0.2, and all three heats at saturation were 0.3 to 0.7 eV too high; no compound was checked."}, "notes": ["One atom of Sr took the place of one of Si or P in a supercell of 48 atoms that repeats every 9.9 Å, and the atoms were relaxed in the fixed cell. Each of two unlike sites was calculated.", "The remaining notes are on the crystal's structure and ground state.", "A real form can lie above another if it is made at high pressure or temperature. DFT can also misrank two forms, as r²SCAN puts rutile above anatase, and hcp Co above bcc."], "caution": "Some of these results are doubtful; see the notes after them.", "values": {"heat_of_solution_from_its_element_eV": null, "heat_of_solution_at_saturation_eV": null, "change_of_volume_Å3_per_solute_atom": null, "strongest_binding_with_a_neighbouring_vacancy_eV": null}, "structure": {"cell": {"a": 5.725}, "sites": [["Si", "4a", 0, 0, 0], ["P", "8c", 0.3914, 0.3914, 0.3914]], "relaxed_in": "r²SCAN", "starting_structure": "a measured one from the Crystallography Open Database"}, "ground_state": {"method": "r²SCAN", "program": "dft", "energy_above_hull_meV_per_atom": 14, "magnetic_order": "none"}, "notes_on_the_results": {"notes": ["With the Sr on P, a check fails. It seems to shift the Fermi level of so small a supercell, which can make its energy far too high. With a lone vacancy of Si, a check fails. It seems to shift the Fermi level of so small a supercell, which can make its energy far too high. So the numbers below are only as calculated, and none counts as a value.", "Its heat of solution on Si is 1.75 eV, counted from fcc Sr (space group Fm-3m, ferromagnetic in r²SCAN, unlike the real metal; the moments lower that metal by about 8 meV per Sr atom). That is for the growth of the host that favours the solute most, with a chemical potential, counted from the element at 0 K, of −0.43 eV for Si, in equilibrium with elemental P. The heat would be 1.91 eV on P, in the growth that favours each. So those differences needn't be site preferences. The Sr prefers the site of Si to that of P by 0.23 eV where the host is grown poorest in Si, and the site of Si to that of P by 0.02 eV where it is poorest in P. At saturation the heat on Si is 5.00 eV, with chemical potentials, counted from the elements at 0 K, of −3.18 eV for Sr and −0.37 eV for Si, in equilibrium with solid SrP₇ (structure by analogy) and solid SrSi₇P₁₀ from OQMD. That heat depends on how stable solid SrP₇ and solid SrSi₇P₁₀ really are, for which only a predicted structure was used. The higher the heat at saturation, the less dissolves.", "With the Sr on Si, relaxing moves the nearest atoms: 6 P by 0.33 Å outwards. The Sr stays on the site, and as nearest neighbours has 6 P at 2.74 Å. By the cell's stress and the host's bulk modulus, each atom of Sr would swell the crystal by 28.8 Å³, or 184% of a mean atom's volume. For the fixed cell's strain, 0.28 eV has been taken off its energy there. For a large misfit, larger cells changed the heats by up to 0.2 eV in our three tests, and may change them by more. This state has no moments, and no run started with one on the solute.", "Its binding energy with a vacancy of P at 2.41 Å is 2.80 eV, so they attract. There the Sr, which is on Si, moves 1.20 Å towards the empty site, which is 50% of the way. That is counted from the solute and the vacancy in cells of their own, with every cell corrected for its strain. With the vacancy of P at 2.41 Å, the Sr has gone 50% of the way to that site, and the pair might part more easily by leaving it there. A lone vacancy takes 1.69 eV on P and 2.78 eV on Si, in the growth for which the heat of solution is given.", "With a vacancy of Si at 4.05 Å, one P moves over half way into the empty site, and the cell lies 3.59 eV under the two apart. That can part into other defects than those two, so it isn't counted as a binding, though it may be bound. With a vacancy of Si at 4.05 Å, one P moves over half way into the empty site, and the cell lies 3.50 eV under the two apart. That can part into other defects than those two, so it isn't counted as a binding, though it may be bound.", "A vacancy of P at 2.41 Å gains 2.80 eV beside the Sr, and alone takes only 1.69 eV in the growth for which the heat of solution is given. So by these energies the Sr would make its own vacancy, and dissolve more cheaply than the heat of solution says, which is for the lone atom.", "No site between the atoms was calculated. Each cell was relaxed again after the Sr, or a lone vacancy's neighbour, had been pushed 0.3 Å off its place, so that no symmetry could hold it. That gained no more than 0.02 eV. A lower form may still have been missed. Zero-point motion and the entropy of vibrations are left out.", "The remaining notes are on the crystal's structure and ground state.", "The crystal lies 14 meV per atom above another structure of this formula, one from the Materials Project in space group Pbam, whose strongest bonds, judged by their lengths, form layers."]}, "run_times": {"this_property": ["Choice of a supercell: 2 s on 16 vCPUs (Intel Xeon).", "r²SCAN single point, 3 runs (12 atoms, 864 k-points): 12 to 13 s each on 4 vCPUs (AMD EPYC), summing to 37 s.", "r²SCAN single point, 7 runs (6×6×6 k-mesh): from 20 s (48 atoms) to 1.7 min (47 atoms) on 16 vCPUs (AMD EPYC), summing to 6.4 min.", "r²SCAN relaxation in a fixed cell, 21 runs (3×3×3 k-mesh): from 7 s (47 atoms, 5 steps) to 1.9 min (47 atoms, 20 steps) on 16 vCPUs, summing to 11 min.", "Together these used 4.6 vCPU-hours.", "Its runs, timed or not, include those on the perfect crystal, but not any shared ones behind its elements' energies and its competing phases."]}}